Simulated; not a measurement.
{"formula": "WTeSe", "space_group": "P-6m2", "property": "band gap under pressure", "method": {"name": "r²SCAN+rVV10, from cells of slightly less and more volume with the shape and atoms relaxed, at 0 K", "program": "dft", "known_error": "In our tests of r²SCAN on nine mostly stiff crystals without moments, the gap's dE/d ln V was on average 1.0 eV from the measured one and its dE/dP 7 meV per GPa, though a soft crystal's error per GPa can be many times that."}, "notes": ["Its molecules, chains or layers are only weakly bound to one another, so the modulus, and any slope per GPa, is rough.", "The remaining notes are on the crystal's structure and ground state.", "The ground state's two gaps alone don't show whether spin–orbit coupling has inverted the bands.", "Without spin–orbit coupling, a narrow gap in r²SCAN+rVV10 of a compound of Sb, Te, Hg or Tl can be too wide as well as too narrow.", "With spin–orbit coupling a gap in r²SCAN+rVV10 is usually too narrow, unless the bands are inverted, so it needn't be nearer the real one than the gap without."], "caution": "Some of these results are doubtful; see the notes after them.", "values": {"gap_slope_with_pressure_meV_per_GPa": 44.8, "gap_slope_with_log_volume_eV": -1.67, "least_direct_gap_slope_with_log_volume_eV": -1.67, "hydrostatic_bulk_modulus_GPa": 37.2}, "structure": {"cell": {"a": 3.412, "c": 13.705}, "sites": [["W", "1a", 0, 0, 0], ["W", "1d", "1/3", "2/3", 0.5], ["Te", "2g", 0, 0, 0.365], ["Se", "2h", "1/3", "2/3", 0.1188]], "relaxed_in": "r²SCAN+rVV10", "starting_structure": "a calculated one from the Alexandria database"}, "ground_state": {"method": "r²SCAN+rVV10", "program": "dft", "energy_above_hull_meV_per_atom": 49, "band_gap_eV": 0.63, "band_gap_with_spin_orbit_eV": 0.37, "magnetic_order": "none"}, "notes_on_the_results": {"notes": ["With 2% less and more volume (steps of 0.02 in ln V), and the shape and atoms relaxed, the pressure changes by +0.84 and −0.65 GPa, which is a bulk modulus of 37.2 GPa. Each 1% of volume changes a by 0.14% and c by 0.71%.", "The r²SCAN+rVV10 gap changes by +32 meV when squeezed and by −35 meV when stretched, so dE/d ln V is −1.67 eV and dE/dP is 44.8 meV per GPa.", "The gap stays direct, so the least direct gap has nearly the same slope.", "Spin–orbit coupling may invert the bands, and these values, which leave it out, could then be far off.", "The remaining notes are on the crystal's structure and ground state.", "Another structure of this formula, one from Alexandria in space group C2/m, lies 34 meV per atom below the crystal."]}, "run_times": {"this_property": ["r²SCAN+rVV10 relaxation in a fixed cell, 7 runs (6 atoms, 363 k-points): from 15 s (1 step) to 29 s (4 steps) on 4 vCPUs, summing to 2.5 min.", "r²SCAN+rVV10 single point with band energies, 3 runs (6 atoms, 243 k-points, bands at 47 k-points): 18 s each on 4 vCPUs (AMD EPYC), summing to 54 s.", "Together these used 14 vCPU-minutes."]}}